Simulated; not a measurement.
{"formula": "CeFeRhSi2", "space_group": "I-4m2", "property": "Bader charges", "method": {"name": "r²SCAN, with Bader's analysis of the density", "program": "our DFT code", "known_error": "In our tests on over 100 crystals, our DFT code's and VASP's mean charges of an element differed by 0.01 e in the median, and by about 0.3 e at most, in perchlorates, where our DFT code's match a calculation with all the electrons."}, "notes": ["A Bader charge is not an oxidation state: in a salt it's usually smaller, and in an alloy it also counts how the atoms share the space.", "Our own script averages the atoms' charges, and gives any maximum of the density on a bond between two like atoms of a non-metal or metalloid to those atoms.", "Electrons between the atoms, as in an electride, count as an atom's unless the density has a maximum there.", "The remaining notes are on the crystal's structure and ground state.", "r²SCAN leaves the 4f electron of trivalent Ce at the Fermi level, which can make an insulator a metal. A partly filled 4f shell has several states in r²SCAN, and a calculation can end in one that is up to 0.1 eV per atom above the lowest. r²SCAN puts the magnetic metals Cr, Fe and Co too low in energy beside many of their compounds, so one that has been made can seem unstable, most of all where that element is among its competing phases.", "r²SCAN can give a metal moments that are too large, or that the real one lacks, and can choose the wrong order."], "caution": "The crystal's structure or ground state is in some doubt; see the notes after the results.", "values": {"mean_charges_e": {"Ce": 1.54, "Fe": -0.15, "Rh": -1.26, "Si": -0.07}, "mean_basin_volumes_Å3": {"Ce": 19.1, "Fe": 13.4, "Rh": 19.2, "Si": 15.2}}, "structure": {"cell": {"a": 4.081, "c": 9.849}, "sites": [["Ce", "2a", 0, 0, 0], ["Fe", "2c", 0, 0.5, 0.25], ["Rh", "2d", 0, 0.5, 0.75], ["Si", "4e", 0, 0, 0.3699]], "relaxed_in": "r²SCAN", "starting_structure": "a calculated one, made by putting other elements into a structure from the Materials Project or the Crystallography Open Database and relaxing it with the learned potential PET-OMat"}, "ground_state": {"method": "r²SCAN", "program": "our DFT code", "energy_above_hull_meV_per_atom": 15, "magnetic_order": "antiferromagnetic"}, "notes_on_the_results": {"notes": ["The remaining notes are on the crystal's structure and ground state.", "In its magnetic order, a distortion strains the crystal by up to 0.3% and shifts atoms by up to 0.02 Å, which is averaged out in the structure that is given."]}, "run_times": {"this_property": ["Our DFT code, r²SCAN single point with Bader charges (10 atoms, 576 k-points, spin-polarised): 5.6 min on 16 vCPUs (Intel Xeon)."]}}